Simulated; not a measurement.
{"step": "RuCl2(CO)2* → RuCl2(CO)* + CO*", "face": "RuAl(100)", "about": "Part of a network of reactions for the thermal atomic layer deposition of RuAl on itself. The slab was cut from the crystal at rev-vdW-DF2's lattice (a = 2.993 Å), and is 8.8 Å thick, with its lowest 57% of atoms held and Al outermost. In rev-vdW-DF2 it had the lowest surface energy of 8 endings of 5 low-index faces that aren't polar, each in its smallest cell, at chemical potentials midway between those of the film's equilibria with its two neighbouring solids. In rev-vdW-DF2's tests of this slab with Cl, CO and an adatom, a finer k-mesh than the energies' moved an energy of adsorption by up to 0.02 eV (0.9%), a wider cell (where the site was the same) by 0.02 eV (0.9%), and more held layers by 0.02 eV (1.2%), where the percentages are of those energies' mean size.", "method": "Plane-wave PAW DFT in our DFT code. rev-vdW-DF2 made the structures and vibrations, from starts that learned potentials proposed, and r²SCAN+rVV10, optB88-vdW and RPBE are single points on those structures. optB88-vdW is close kin to rev-vdW-DF2, so their agreement shows little, and RPBE has no dispersion, so it binds large fragments too weakly. A star marks what is adsorbed. Each fragment is alone in its cell on a clean face, where a film that grows is crowded and rough. Energies are electronic, with no zero-point energy unless they say so. The slab is Al48Ru36, with its lowest 48 atoms held, in a cell of 1.07 nm² by 27.5 Å, with a dipole correction. Its k-mesh is 2×2 shifted for structures and 3×3 for energies, which are extrapolated from a Gaussian smearing of 0.2 eV. Each energy had a search for lower electronic states. rev-vdW-DF2's also tested for a magnet, and the other methods have spin only where it found one. Wavenumbers are with the slab held still, so by the reduced mass the stretch of a bond to one of its atoms is too low, by up to about half where that atom is much the lighter. Reactants and products are each at their lowest found, and apart, from runs that aren't among those timed here. Atoms count as bonded within 1.22 times the sum of their covalent radii plus 0.1 Å, and hollows of different stacking aren't told apart.", "search": "The learned potential PET-MAD began 18 scans and 40 guesses with the bonds half made, and refined the lowest, which it also tried at 24 other places. Another learned potential climbed from 32 copies of the lowest tops. DFT tried 4 of the lowest paths, and a lower one may exist. Moves between sites and conformers are taken to be faster than the step. One calculator jumped between all these structures, which is the likely cause of any warning on its trajectory's energy.", "known_errors": ["Against 15 barriers of small molecules on Ru, Rh, Ir and NiAl, derived from measurements (three are those of functionals that match molecular beams, one of them RPBE), the mean absolute error was 0.41 eV (46% of the mean size) in rev-vdW-DF2, 0.50 (55%) in r²SCAN+rVV10, 0.35 (39%) in optB88-vdW and 0.16 (18%) in RPBE. On average rev-vdW-DF2 put the 7 from the gas 0.56 eV (77%) too low, the 5 splittings on the surface 0.29 eV (31%) too low and the 3 recombinations 0.28 eV (22%) too high. In rev-vdW-DF2, 29 differences between them of over 0.2 eV (0.87 on average) were 58% off, and 86% had the right sign. So rev-vdW-DF2 missed our pass mark (0.2 eV and 25%, with differences under 50% off and 85% right in sign). RPBE met it. Trends between faces are barely tested. No measured case had a halogen, a precursor or a large ligand, or was on Mo or a silicide.", "In all 26 whole reactions that were checked against tabulated enthalpies (of metal halides, carbonyls and RuO₄), all four methods put the way from the gaseous precursor to the film too far uphill, by a mean 1.6 to 1.9 eV a molecule (47% to 57% of the mean size). Their spread doesn't show this error, and how it's shared among the steps is unknown.", "A random 162 steps were searched again on PET-MAD alone, about three times as hard and from another seed. In rev-vdW-DF2 its top was over 0.1 eV lower (about 14% of a typical barrier) in 24, and that much higher in 11. Only 10 of the lower ones were converged saddles that lead to the products, and those were at most 0.5 eV lower.", "As a test of the program alone, VASP made r²SCAN+rVV10 single points on the same structures for 1099 steps of smaller fragments without spin. Its barriers differed from our DFT code's by a mean 0.004 eV (0.6% of their mean size), and by at most 0.03."], "outcome": "The top is a saddle that was converged on DFT's forces, with a negative curvature along its mode. DFT relaxations from its two sides gave the structures before and after it. Those could stop at 0.05 eV/Å, so either may be a shelf and no true minimum.", "top_above_the_reactants_eV": {"rev-vdW-DF2": 1.37, "r²SCAN+rVV10": 1.55, "optB88-vdW": 1.25, "RPBE": 1.17, "range": "0.38 eV, 28% of their mean size (0.30 eV without RPBE)"}, "reaction_energy_eV": {"rev-vdW-DF2": 0.82, "r²SCAN+rVV10": 0.96, "optB88-vdW": 0.69, "RPBE": 0.53, "range": "0.43 eV, 57% of their mean size (0.27 eV without RPBE)", "signs": "agree"}, "rates": {"about": "By transition-state theory, at kT/h over the highest in free energy of the top and the two sides, with no tunnelling, diffusion or count of equivalent paths. Where two fragments meet, a constant is per site, and is to be multiplied by both coverages. The adsorbate's atoms vibrate harmonically on a rigid slab, with imaginary modes and those under 50 cm⁻¹ raised to that, which understates the entropy of what is loosely bound.", "°C": [200, 300, 400], "forward": {"rev-vdW-DF2_zero_point_change_to_the_top_eV": -0.05, "rev-vdW-DF2_prefactor_over_the_top_at_300_°C_per_s": "6.1e+13", "log10_rate_constant_per_s": {"rev-vdW-DF2": [-0.4, 2.2, 4.0], "r²SCAN+rVV10": [-2.3, 0.6, 2.7], "optB88-vdW": [0.9, 3.3, 4.9], "RPBE": [1.8, 4.0, 5.5], "range": [4.1, 3.4, 2.8], "range_without_RPBE": [3.2, 2.7, 2.2]}}, "backward": {"rev-vdW-DF2_zero_point_change_to_the_top_eV": -0.03, "rev-vdW-DF2_prefactor_over_the_top_at_300_°C_per_s": "5.5e+12", "log10_rate_constant_per_s": {"rev-vdW-DF2": [7.1, 8.1, 8.8], "r²SCAN+rVV10": [6.8, 7.9, 8.6], "optB88-vdW": [7.0, 8.1, 8.8], "RPBE": [6.2, 7.4, 8.2], "range": [0.9, 0.7, 0.6], "range_without_RPBE": [0.3, 0.2, 0.2]}}}, "in_rev-vdW-DF2": {"apart": {"RuCl2(CO)2*": "Ru to 4 Al and 1 Ru; C to 4 Al and 1 Ru; O to 2 Al; Cl to 1 Al (×2)", "RuCl2(CO)*": "Ru to 3 Al; C to 1 Al; O to 1 Al; Cl to 1 Al (×2)", "CO*": "C to 1 Al"}, "along_the_path": {"before": {"eV_against_the_top_on_the_structures_mesh": -1.31, "parting_Ru1–C2_Å": 1.85, "bonded": "Ru to 4 Al; Cl to 1 Al (×2)"}, "top": {"eV_against_the_top_on_the_structures_mesh": 0.0, "parting_Ru1–C2_Å": 3.13, "bonded": "Ru to 2 Al; C to 1 Al (×2); O to 1 Al; Cl to 1 Al (×2)"}, "after": {"eV_against_the_top_on_the_structures_mesh": -0.55, "parting_Ru1–C2_Å": 4.6, "bonded": "Ru to 3 Al; C to 1 Al (×2); O to 1 Al; Cl to 1 Al (×2)"}}, "at_the_top": {"bonds_to_the_slab_Å": {"Ru1–Al(s)": [2.45, 2.45], "C2–Al(s)": [2.41], "C4–Al(s)": [2.45], "O5–Al(s)": [2.08], "Cl6–Al(s)": [2.29], "Cl7–Al(s)": [2.28]}, "own_bonds_Å": {"C2–O3": 1.15, "Ru1–C4": 1.78, "C4–O5": 1.23, "Ru1–Cl6": 2.58, "Ru1–Cl7": 2.64}, "bader_charge_e": -3.11, "bader_charges_e": {"Ru1": -0.34, "C2": 0.7, "O3": -1.1, "C4": 0.48, "O5": -1.31, "Cl6": -0.77, "Cl7": -0.77}, "work_function_eV": {"clean": 3.36, "with_it": 4.7}, "largest_move_of_a_slab_atom_Å": 0.2, "wavenumbers_cm-1": "102i 48 68 82 96 102 125 137 145 162 170 203 214 234 244 257 436 468 571 1559 1925", "structure_Å": "Ru1 0.00 0.00 1.85; C2 -0.90 -2.99 2.16; O3 -0.75 -3.32 3.25; C4 1.70 -0.50 2.03; O5 2.89 -0.83 2.01; Cl6 -2.51 -0.25 2.43; Cl7 -0.66 2.49 2.42; Al(s) 1.38 0.88 0.04; Al(s) -0.28 -1.76 0.17; Al(s) 3.81 -0.83 0.15; Al(s) -2.76 -0.05 0.17; Al(s) -1.05 2.48 0.17"}}, "run_times": ["a search for a fragment's poses with the learned potential PET-MAD (91 atoms): 644 s on 16 vCPUs (AMD EPYC).", "a search for a step's saddles with the learned potential PET-MAD (91 atoms): 1,840 s on 16 vCPUs (AMD EPYC).", "rev-vdW-DF2 search for a saddle and its ends in our DFT code, with the learned potential PET-MAD choosing the steps, 2 runs (91 atoms): 1,094 to 1,574 s each on 16 vCPUs (Intel Xeon).", "rev-vdW-DF2 relaxation of a slab in our DFT code (84 atoms): 28 s on 16 vCPUs (AMD EPYC).", "rev-vdW-DF2 single point on a slab in our DFT code, with a search for lower electronic states, 3 runs (84 to 91 atoms): 16 to 386 s each on 16 vCPUs (AMD EPYC).", "r²SCAN+rVV10 single point on a slab in our DFT code, with a search for lower electronic states, 2 runs (84 to 91 atoms): 105 to 205 s each on 16 vCPUs (AMD EPYC).", "optB88-vdW single point on a slab in our DFT code, with a search for lower electronic states, 2 runs (84 to 91 atoms): 30 to 63 s each on 16 vCPUs (AMD EPYC).", "RPBE single point on a slab in our DFT code, with a search for lower electronic states, 2 runs (84 to 91 atoms): 25 to 44 s each on 16 vCPUs (AMD EPYC, Intel Xeon).", "searches for saddles and their ends with a learned potential, and not DFT (91 atoms): 15 s on one shared H100.", "rev-vdW-DF2 force constants of an adsorbate by finite differences in our DFT code, 2 runs (91 atoms): 310 to 340 s each on 16 vCPUs (AMD EPYC)."]}